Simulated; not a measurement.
{"formula": "La6RhIr2Au", "space_group": "R3", "property": "optical response and colour of a metal", "method": {"name": "r²SCAN", "program": "dft", "known_error": "In our tests on 21 metals, its reflectance near 633 nm missed the measured one by 4 percentage points in the median, but by 19 to 28 in copper, TiN and AuAl₂, and in an earlier test by 38 in VN."}, "notes": ["The spectrum is that of independent particles, without local fields or spin–orbit coupling. The free electrons' damping isn't calculated, but taken as 0.1 eV. The transitions between bands are smeared by 0.1 eV, and their lifetimes, which would smooth peaks and dips, are left out.", "A reflectance is a flat surface's at normal incidence, and the colour is that of its mirror reflection in daylight. They and ε are means over polarisations. The film is free-standing and has that mean ε, and the sunlight is AM1.5G. The sphere is far smaller than the wavelength, and a value for a range is a mean over photon energy. The dip is the lowest clear local minimum from 390 to 750 nm, and its place is only rough.", "r²SCAN misplaces the f levels of La, so the transitions from or to them are unreliable.", "The lowest plasmon is taken as the first energy at which ε₁ rises through zero with an ε₂ under 2, or under 5 if that zero is sharp. The strongest peak of energy loss can lie far higher. Over 8 eV ε₁ often grazes zero, so the plasmon can be many eV wide, and another zero could have counted. Its energy hasn't been tested against measurement."], "structure": {"cell": {"a": 7.345, "c": 20.221}, "sites": [["La", "9b", -0.0018, 0.3406, 0], ["La", "9b", 0.041, 0.6954, 0.8289], ["Rh", "3a", 0, 0, 0.0722], ["Ir", "3a", 0, 0, 0.2554], ["Ir", "3a", 0, 0, 0.75], ["Au", "3a", 0, 0, 0.568]], "relaxed_in": "r²SCAN", "starting_structure": "a calculated one from the Alexandria database"}, "values": {"unscreened_plasma_energy_of_free_electrons_eV": 1.88, "polarisation_of_plasmon_and_onset": "none, as they are those of the mean ε", "lowest_plasmon_eV": 10.99, "interband_onset_eV": null, "reflectance_percent": {"450 nm": 44, "550 nm": 43, "633 nm": 46, "650 nm": 47}, "permittivity_at_633_nm": {"ε1": 0.4, "ε2": 13}, "dip_in_reflectance": {"wavelength_nm": 490, "reflectance_percent": 41}, "interband_ε2": {"0.5 eV": 67, "0.75 eV": 43, "1 eV": 34, "1.25 eV": 27, "1.5 eV": 20, "2 eV": 13, "3 eV": 14, "5 eV": 7.2}, "colour_CIELAB": {"L*": 72, "a*": 3, "b*": -1, "C*": 3}, "sunlight_absorbed_by_an_opaque_piece_percent": 47, "daylight_through_a_10_nm_film_percent": 35, "width_of_hyperbolic_range_eV": 0.0, "absorption_of_a_small_sphere_in_water_um2_per_um3": {"400 to 700 nm": 17, "700 to 1350 nm": 6.6}, "mean_interband_ε2_from_800_to_2500_nm": 36}, "ground_state": {"method": "r²SCAN", "program": "dft", "energy_above_hull_meV_per_atom": 60, "magnetic_order": "none"}, "notes_on_the_results": {"notes": ["The mean ε₁ first rises through zero at 0.10 eV, but with an ε₂ of 282 that is too damped to count as a plasmon. The lowest zero that is sharp, or has little loss, is the plasmon at 10.99 eV.", "Up to 8 eV, the mean ε₂ of the transitions between bands has a local peak of 15 at 2.9 eV. It is already over 1 at 0.3 eV, the lowest energy that is looked at, so no onset is given. A clear window, in which it stays under 1 just above the plasmon, is looked for only where the plasmon lies under 5 eV.", "At 633 nm, by axis, ε is 0.89 + 11i across c and −0.59 + 16i along c. Depending on the polarisation, it reflects 43% across c and 51% along c, a contrast of 8 points.", "The absorption of a small sphere of it in water has no strong, clear peak between 0.5 and 5 eV, but rises to 74 μm² per μm³ by 5 eV. The sphere's plasmon needs ε₁ near −3.5 and a small ε₂.", "From 2.91 eV to 3.39 eV, ε₁ is negative for one polarisation and positive for another, and that is the widest of several such stretches. But to count as hyperbolic it has to be larger in size than ε₂ in both, and no such range is 0.05 eV wide. Within that stretch it comes nearest at 3.08 eV, where ε is 1.4 + 14i across c and −1.1 + 13i along c."]}, "run_times": {"this_property": ["r²SCAN single point with independent-particle optics (10 atoms, 6×6×6 k-mesh, 242 bands, k·p interpolation between the k-points): 4.4 min on 4 vCPUs (AMD EPYC)."]}}